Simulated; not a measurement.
{"property": "binding of a point defect to a dislocation", "host": "Ge", "host_structure": "diamond-cubic", "dislocation": "90° Shockley partial", "burgers_vector": "1/6⟨112⟩, 2.32 Å long", "line": "⟨110⟩", "glide_plane": "{111}", "form": "glide set, with the single-period reconstruction, which in r²SCAN lies 0.05 eV/Å above the lowest form found", "defect": "interstitial Ni", "series": ["Interstitials at the 90° Shockley partial (single period) in Ge, by defect", "Interstitial Ni at the dislocations of Ge, by dislocation", "Interstitial Ni at the 90° Shockley partial (single period) in diamond-cubic elements, by host"], "definition": "The defect's energy in the perfect crystal less that at its best place found at the core, each over the same cell without it, so that a positive value means attraction. The defect is defined by the atoms added and removed, and may take any shape. The main value has the Fermi level at the middle of each method's own gap, and on each side the charge that HSE06 makes stable there, among those found. The cores' own bands keep their filling.", "cell": "A periodic cell of 576 atoms, 16.1 Å long along the line, has two straight dislocations of opposite sign, joined by a ribbon of intrinsic stacking fault. Each lies 20 Å from the nearest other, and the cell was strained to cancel its mean stress, except along the line. One dislocation takes the defect.", "method": "Plane-wave PAW DFT in our DFT code, at 0 K, with no vibrations or spin–orbit coupling. Every run has a cutoff of 330 eV (the middle of its fade, and below the program's default for many elements), with our DFT code's larger frozen core for Ge, and Gaussian smearing of 0.01 eV. r²SCAN relaxed the structures, at its own lattice. The values in HSE06 and a dielectric-dependent r²SCAN hybrid (5.6% exact exchange, which is 1/ε∞ in r²SCAN) are single points on those. Each supercell's energy follows our DFT code's search for lower electronic states, magnetic ones included. The reference is a perfect supercell of 576 atoms with the same length along the line. Forces are under 0.02 eV/Å, at the k-point (¼, ¼, ¼). Charged cells have Kumagai and Oba's correction, with r²SCAN's static permittivity (a mean of 17.7), and the two cells are aligned by the potential at the atoms farthest from the cores. A charge counts only where our own test finds its carriers bound to the defect, and not spread through the cell or along a core. A carrier that only a hybrid's own relaxation would trap is missed.", "search": "At the core the learned potential PET-OMat made 96 relaxations, from unlike hollows and other places and from random leaps. At each charge of the main search another learned potential relaxed 76 starts. In 96 more in all, the interstitial had changed places with a near atom. DFT relaxed 16 structures: the lowest of those, and at other charges its own lowest. The perfect crystal was searched likewise, with 7 in DFT.", "known_errors": "This kind of calculation missed its small check against measurements. In Si, r²SCAN binds neutral O 44% and neutral B 90% more strongly than measured, and neutral Au 53% more weakly, though measurements average over sites. A weaker check of sites, mostly against images of nitride alloys, passed with 9 of 10: in eight cases in GaN, AlN and diamond (four from one experiment) r²SCAN puts the solute on the observed side of the core, as its size alone would, and in GaN it picks the dislocation that gathers more Al, but not the one that gathers more Mg. Binding energies in other hosts, and the charge levels, are unchecked. In 15 repeats, a cell with 1.8 times the atoms changed r²SCAN's binding by 0.025 eV (3%) on average, and by up to 0.08 eV (20%) for a charged dopant in GaAs. In 5, a longer line changed it by 0.016 eV (1%) on average. In 29 random cases, two searches from different seeds, one twice as wide and neither with exchanges of atoms, gave main values within 0.05 eV in 25. For a vacancy and an interstitial in SiC they differed by 0.6 and 0.7 eV (19 and 66%). In 6 cases the energy at some charge differed by over 0.1 eV, so the other charges and the levels are less sure. On 67 bindings in 14 semiconductors, r²SCAN in VASP differed by 0.024 eV (2%) on average, and at most by 0.18 eV (43%), for Cu in InP. That leaves out five in which VASP ended in another spin state, and those in which it gave no value. In 58 tests of r²SCAN, PBEsol and RPBE on small cells, these settings gave forces within 0.5% of those at 600 eV with the default cores.", "doubts": ["Some of these results are doubtful; see the notes after them."], "charge": {"at_the_core": 0, "in_the_perfect_crystal": 0}, "binding_energy_eV": {"r²SCAN": 0.73, "HSE06": 0.65, "dielectric-dependent r²SCAN hybrid": 0.73}, "agreement": "All find attraction. They span 0.08 eV, or 11% of their mean size.", "by_charge": {"+2": {"r²SCAN at the core": "leaves holes in a band", "r²SCAN in the perfect crystal": "not calculated"}, "0": {"r²SCAN at the core": "5 Ge at 2.29–2.48 Å, 0.0 μB", "r²SCAN in the perfect crystal": "6 Ge at 2.40–2.41 Å, 0.0 μB", "binding_eV": {"r²SCAN": 0.73, "HSE06": 0.65}}, "−1": {"r²SCAN at the core": "5 Ge at 2.20–2.47 Å, 1.0 μB, but not stable while the clean core is neutral, so the core itself may hold these carriers", "r²SCAN in the perfect crystal": "5 Ge at 2.18–2.42 Å, 1.0 μB, and metastable, as freeing carriers to a band gains 1.29 eV"}, "−2": {"r²SCAN at the core": "6 Ge at 2.25–2.54 Å, 0.0 μB, but not stable while the clean core is neutral, so the core itself may hold these carriers", "r²SCAN in the perfect crystal": "5 Ge at 2.15–2.35 Å, 0.0 μB, and metastable, as freeing carriers to a band gains 1.25 eV"}}, "charge_levels": {"about": "Transitions between the charges that count, in eV above the perfect crystal's valence edge, so with no shallow, hydrogen-like ones. HSE06 has only the charges that r²SCAN makes stable, or nearly so, in or near its gap, at the core or in the crystal. The core's are given only within the window in which the clean core stays neutral, as judged by the clean array's bands and by opening a bond to trap two carriers.", "r²SCAN": {"crystal's_gap": 0.34, "in_the_perfect_crystal": "none found", "window": [0.02, 0.25], "at_the_core": "none found", "binding_eV_with_the_Fermi_level_at_the_window's_ends": [0.73, 0.73]}, "HSE06": {"crystal's_gap": 0.77, "in_the_perfect_crystal": "none found", "window": [0.04, 0.61], "at_the_core": "none found", "binding_eV_with_the_Fermi_level_at_the_window's_ends": [0.65, 0.69]}}, "by_place": {"about": "r²SCAN's binding at each unlike place that it relaxed, with the charge 0 there and in the perfect crystal.", "columns": ["x from the core's middle (Å)", "y", "the clean site's volume (% over the crystal's)", "nearest atoms", "binding (eV)"], "rows": [[1.6, 1.5, 3.3, "5 Ge at 2.29–2.48 Å", 0.73], [0.1, 0.8, 2.5, "7 Ge at 2.34–2.91 Å", 0.58], [3.0, -1.8, -1.3, "7 Ge at 2.29–2.60 Å", 0.56], [3.1, 1.1, 1.5, "5 Ge at 2.29–2.49 Å", 0.49], [-0.4, -1.6, -1.9, "7 Ge at 2.29–2.82 Å", 0.47], [0.3, -0.2, 0.6, "5 Ge at 2.33–2.75 Å", 0.22]]}, "structures_in_r²SCAN": {"about": "Of the main states. Atoms are given in Å from the guest, with z along the line, and at the core y normal to {111}. The crystal's nearest neighbours are 2.46 Å apart. An interstitial's clean site is the six nearest atoms of the clean cell. A Löwdin charge depends on its basis, and suits only a comparison of the two places.", "clean_core": {"period_ang": 4.02, "in_8.03_ang_of_line": {"rings_of_3_4_5_or_7_atoms": {"5": 2, "7": 6}, "atoms_without_their_four_usual_neighbours": {}}, "shortest_and_longest_bonds_ang": {"Ge–Ge": [2.4, 2.56]}, "least_and_greatest_bond_angle_deg": [96, 134]}, "at_the_core": {"ang_from_the_core's_middle": 2.2, "side": "away from the extra half-plane (stretched)", "clean_site's_Voronoi_volume_percent_over_the_crystal's": 3.3, "electron's_potential_energy_at_the_clean_site_over_the_far_atoms'_eV": -0.04, "nearest_atoms": "5 Ge at 2.29–2.48 Å", "host_atoms_that_moved_over_0.3_bonds": 0, "Lowdin_charge_e": 0.52, "moment_added_to_the_cell_muB": 0.0, "atoms": ["Ni 0.00 0.00 0.00", "Ge -0.99 2.06 -0.14", "Ge 0.93 -1.20 -1.73", "Ge -0.33 -2.20 0.64", "Ge 0.47 1.15 2.03", "Ge 0.45 1.27 -2.08", "Ge 0.86 -1.26 2.52", "Ge -3.38 1.22 -0.25", "Ge -2.68 -2.23 1.48", "Ge -3.69 -1.24 -0.50", "Ge 2.75 2.11 2.01", "Ge 2.76 2.15 -2.02", "Ge -0.26 -2.19 -3.55", "Ge 3.97 1.32 0.01", "Ge 3.27 -2.00 -1.83", "Ge -2.62 -2.20 -2.58", "Ge 3.22 -2.01 2.21"]}, "in_the_perfect_crystal": {"nearest_atoms": "6 Ge at 2.40–2.41 Å", "host_atoms_that_moved_over_0.3_bonds": 0, "Lowdin_charge_e": 0.49, "moment_added_to_the_cell_muB": 0.0, "relaxation_volume_from_the_cell's_pressure_ang3": 7.5, "atoms": ["Ni 0.00 0.00 0.00", "Ge -1.20 2.08 0.00", "Ge 0.02 1.26 -2.05", "Ge 1.20 -2.08 0.00", "Ge 0.02 1.26 2.05", "Ge -0.02 -1.26 2.05", "Ge -0.02 -1.26 -2.05", "Ge -3.46 -1.23 0.00", "Ge 3.47 1.23 0.00", "Ge -3.50 1.24 0.00", "Ge -2.34 -2.06 2.02", "Ge -2.34 -2.06 -2.02", "Ge 2.34 2.06 2.02", "Ge 2.34 2.06 -2.02", "Ge 3.51 -1.24 0.00"]}}, "notes_on_the_results": {"doubts": ["With the guest taken out again, the dislocation relaxed up to 0.39 eV below the clean cell in r²SCAN. In every method such a fall is taken off the binding of each state whose core has changed in that way, which the main one's hasn't. A state that is only about halfway there is unsure by the whole fall, and a level includes any difference between its two charges' falls.", "Our DFT code warned of gap_may_close in HSE06 and the dielectric-dependent r²SCAN hybrid."]}, "run_times": ["r²SCAN relaxation of the host alone in the dipole's cell, with a search for lower electronic states, in our DFT code (576 atoms): 386 s on 32 vCPUs (AMD EPYC).", "a search of a defect's sites and shapes, with the learned potential PET-OMat, 2 runs (576 atoms): 226 to 295 s each on 16 vCPUs (AMD EPYC, Intel Xeon).", "r²SCAN relaxation of the defect in the dipole's cell, with a search for lower electronic states, in our DFT code, 16 runs (577 atoms): 51 to 92 s each on one H100.", "relaxations with a learned potential, and not DFT, 11 runs (577 atoms): 4 to 19 s each on one shared H100.", "r²SCAN relaxation of the host after the guest has left, in the dipole's cell, with a search for lower electronic states, in our DFT code (576 atoms): 28 s on one H100.", "HSE06 single point of the defect in the dipole's cell, with a search for lower electronic states, in our DFT code, 3 runs (577 atoms): 74 to 86 s each on one H100.", "HSE06 single point of the host alone in the dipole's cell, with a search for lower electronic states, in our DFT code (576 atoms): 48 s on one H200.", "r²SCAN relaxation of carriers that the clean core traps, in the dipole's cell, with a search for lower electronic states, in our DFT code, 2 runs (576 atoms): 402 to 1,248 s each on 32 vCPUs (AMD EPYC).", "dielectric-dependent r²SCAN hybrid single point of the defect in the dipole's cell, with a search for lower electronic states, in our DFT code (577 atoms): 97 s on one H100.", "dielectric-dependent r²SCAN hybrid single point of the host alone in the dipole's cell, with a search for lower electronic states, in our DFT code (576 atoms): 57 s on one H200.", "r²SCAN relaxation of the host alone in the perfect supercell, with a search for lower electronic states, in our DFT code (576 atoms): 359 s on 32 vCPUs (AMD EPYC).", "r²SCAN relaxation of the defect in the perfect supercell, with a search for lower electronic states, in our DFT code, 7 runs (577 atoms): 38 to 73 s each on one H100.", "HSE06 single point of the defect in the perfect supercell, with a search for lower electronic states, in our DFT code (577 atoms): 68 s on one H100.", "HSE06 single point of the host alone in the perfect supercell, with a search for lower electronic states, in our DFT code (576 atoms): 46 s on one H200.", "dielectric-dependent r²SCAN hybrid single point of the defect in the perfect supercell, with a search for lower electronic states, in our DFT code (577 atoms): 77 s on one H100.", "dielectric-dependent r²SCAN hybrid single point of the host alone in the perfect supercell, with a search for lower electronic states, in our DFT code (576 atoms): 62 s on one H200."]}